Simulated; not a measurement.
{"formula": "AuTeI", "space_group": "P2_1/c", "property": "relaxed structure and ground state", "method": {"name": "r²SCAN", "program": "ABINIT 10.8.3", "in_general": "The crystal is relaxed with density functional theory in ABINIT, a plane-wave PAW code, using r²SCAN, a meta-GGA functional, with spin. DFT starts from a learned potential's guess (PET-MAD or PET-OMat) where that lies near the starting structure, and from the starting structure too where the guess goes far. A few collinear magnetic orders are tried wherever a moment survives, and the relaxation keeps the starting symmetry unless such an order lowers it. All this is at 0 K, for perfectly ordered crystals, without zero-point energy, spin–orbit coupling, a Hubbard U or long-range dispersion forces. ABINIT's PAW files are the JTH set, which was made with PBE.", "caveats": ["Spin–orbit coupling, which is left out, may narrow this gap. In our tests on 207 iodides, pooled over methods from PBE and r²SCAN to hybrids and G₀W₀, it took 0.2 eV off the gap in the median, and up to 0.5."]}, "values": {"volume_Å3_per_atom": 35.22, "density_g_per_cm3": 7.1, "formation_energy_eV_per_atom": -0.139, "band_gap_eV": 1.12, "least_direct_gap_eV": 1.16, "magnetic_order": "none"}, "structure": {"cell": {"a": 7.655, "b": 7.823, "c": 7.34, "beta": 105.94}, "sites": [["Au", "4e", 0.0378, 0.1352, 0.2669], ["Te", "4e", 0.1614, 0.6379, 0.987], ["I", "4e", 0.3148, 0.0785, 0.1095]], "relaxed_in": "r²SCAN", "starting_structure": "a measured one from the Crystallography Open Database", "before_relaxation": {"space_group": "P2_1/c", "cell": {"a": 7.313, "b": 7.624, "c": 7.255, "beta": 106.26}, "sites": [["Au", "4e", 0.0346, 0.1395, 0.263], ["Te", "4e", 0.172, 0.6301, 0.991], ["I", "4e", 0.3242, 0.0857, 0.1108]]}}, "measured": ["Measured at an unlisted temperature: a = 7.313 Å, b = 7.624 Å, c = 7.255 Å and β = 106.26° (Fenner and Mootz, Journal of Solid State Chemistry, 1978; COD 1510182). The relaxed volume is 8.8% larger. In the measured cell, the relaxed fractional coordinates put every atom within 0.10 Å of its measured place."], "notes_on_the_results": {"notes": ["Relaxed AuTeI: space group P2_1/c, 12 atoms in the primitive cell, 35.22 Å³ per atom, 7.10 g/cm³", "Neighbours: Au has 3 Te (1 at 2.66, 1 at 2.69 and 1 at 2.72 Å) and 3 I (1 at 2.72, 1 at 3.59 and 1 at 3.69 Å) [AuTe₃I square, angles 77 to 100°]. Te has 3 Au (1 at 2.66, 1 at 2.69 and 1 at 2.72 Å). I has 3 Au (1 at 2.72, 1 at 3.59 and 1 at 3.69 Å). The shortest Au–Au distance is 3.95 Å.", "The strongest bonds, judged by their lengths, form layers, and the shortest contact between those is I–I at 3.83 Å.", "DFT ends in this structure both from the starting structure and from a learned potential's guess.", "Formation energy: −0.139 eV per atom, from fcc Au (space group Fm-3m), trigonal Te (space group P3_121) and solid I₂ (space group Cmce).", "Magnetism: no moments survive from a start with parallel spins.", "Band gap (r²SCAN): 1.12 eV, indirect, from a point near k = (0.1, 0.33, −0.24) to a point near k = (0.04, 0.38, 0.01). At their nearest, the two edges' k-points lie 0.20 Å⁻¹ apart. The least direct gap is 1.16 eV, at a point near k = (0, 0.39, 0.06). Spin–orbit coupling, which is left out, may narrow this gap. In our tests on 207 iodides, pooled over methods from PBE and r²SCAN to hybrids and G₀W₀, it took 0.2 eV off the gap in the median, and up to 0.5. Here k is in the reciprocal axes of the conventional cell."]}, "run_times": {"this_calculation": ["ABINIT, r²SCAN single point, 2 runs (12 atoms, 16 k-points, spin-polarised, light settings): 5.0 to 11 min each on 16 vCPUs.", "The learned potential PET-OMat, finite-difference Hessian to precondition DFT's relaxation, 3 runs (12 atoms): 11 to 12 s each on 4 vCPUs (AMD EPYC), summing to 34 s.", "ABINIT, r²SCAN relaxation, 3 runs (12 atoms): from 15 min (48 k-points, 3 steps) to 27 min (16 k-points, 7 steps) on 16 vCPUs (AMD EPYC), summing to 61 min.", "ABINIT, r²SCAN single point with band energies (12 atoms, 3×3×3 k-mesh, bands at 158 k-points): 10 min on 16 vCPUs (AMD EPYC).", "Together these used 23 vCPU-hours."]}}